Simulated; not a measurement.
{"property": "XPS core-level shifts at a defect", "host": "wurtzite AlN", "formula": "AlN", "space_group": "P6_3mc", "defect": "S on a site of N next to Si on a site of Al", "symbol": "S_N–Si_Al(0)", "charge": 0, "series": ["Core-level shifts of S in wurtzite AlN", "Core-level shifts of Si in wurtzite AlN", "Core-level shifts of the host's atoms around a guest on a site of N next to Si on a site of Al in wurtzite AlN"], "method": "Every value is calculated by DFT, and not measured, in the plane-wave PAW program VASP 6.6.1. The cell has 160 sites, on a lattice from r²SCAN in our DFT code, with one mean-value k-point, a cutoff of 410 eV and the PAW files Al_GW, N, S_GW and Si_GW. The start is the lowest state of this charge in an earlier search of many sites, shapes and spins, in r²SCAN and HSE06. Its relaxation is in the meta-GGA r²SCAN, as a closed shell. That state's bonds, charges and core levels are used to choose at most three atoms, within 5.5 Å of the defect. On that structure, r²SCAN, the screened hybrid HSE06 and the GGA PBEsol give each one's binding energy as the difference of two total energies (ΔSCF), without and with a whole core hole. Its electron leaves the cell, the valence electrons relax, and the atoms and the other core electrons are held. The hole has no spin, and there is no spin–orbit coupling. Such an energy holds a constant of the PAW file, so only its shift is given, from a reference in the same supercell. Our own code aligns each cell with the perfect one by its far atoms' core levels, and takes out the potential of a charged defect's images, as Kumagai and Oba's point charges (Phys. Rev. B 89, 195205) in the crystal's calculated static permittivity. Bader charges are from critic2, with the smooth valence density summed in the whole density's basins, so they can differ from all-electron ones. The warm-ups start from neutral atoms' density, which in a charged cell draws a harmless warning from VASP's mixer (BRMIX).", "definitions": "A positive shift is to a higher binding energy. It's that between two peaks of one sample, with one Fermi level, in the limit of few defects. A defect that moves the Fermi level also moves all the peaks together, which isn't counted. A charged defect's own potential is counted, with no screening by free carriers or by a nearby defect of the other sign. The initial-state part is from the Kohn–Sham core level in the ground state, and the screening part is the rest, which is negative where the electrons screen the hole better than at the reference. The final state is the one that an SCF with a closed shell reached, and there are no satellites, widths or intensities. Few atoms lie beside a dilute defect, so a shift doesn't show that its peak could be seen. A small v is a vacancy.", "lab_check": "This method missed its lab check, whose mark was a mean miss of 25%. On 36 shifts of a host's atom with one or two known bonds changed, r²SCAN's mean miss was 0.63 eV, or 56% of the measured shifts' mean size (59% in HSE06 and 52% in PBEsol). Of the 34 that were measured at 0.3 eV or more, it gave 33 the right sign and 1 almost no shift, but it gave the smaller shift of Si–H in silicon the wrong sign. All are lines of O, C, Si, Ge or As, so no metal's line was checked, and none was measured at a lone defect in a bulk crystal. They are of the same bond at a surface, at an interface or in a film, where its strain, screening and charge differ. Our shift was too large in 13 of the 14 where our defect was charged (mostly O–H), and too small in 15 of the 22 where it was neutral. On 6 shifts between two forms of a guest, mostly in heavily doped or implanted samples, r²SCAN's mean miss was 2.55 eV (89%), with every sign right. Most of that miss is from two shifts in SiO₂ between forms of opposite charge, which it made about 2.5 times too large.", "known_error": "In our tests in r²SCAN, a cell about twice as large moved 35 shifts at 16 charged defects by a mean 0.02 eV (1.5% of their mean size) and at most 0.08, and 12 shifts at 6 neutral ones by a mean 0.04 eV (6%) and at most 0.15, at a deep defect in silicon. A cutoff of 600 eV with harder PAW files for the light elements moved 20 shifts by a mean 0.01 eV (0.7%). Like atoms' core levels in the perfect cells differ by up to 0.04 eV, and mostly by under 0.01, so a shift of under 0.1 eV means little. Searching 61 defects again, with three times the random moves, found a lower state at 7 of their 183 stable charges (4%).", "notes": ["In our tests on a few gas molecules, the frozen core of this PAW file for S made S 2p shifts about 6% larger than all-electron ΔSCF's in PySCF.", "In our tests on a few gas molecules, the frozen core of this PAW file for Si made Si 2p shifts about 10% larger than all-electron ΔSCF's in PySCF with bonds to F or Cl, and about 20% with bonds to O.", "In our tests on a few gas molecules, the frozen core of this PAW file for Al put two Al 2p shifts a mean 0.15 eV (12%) off all-electron ΔSCF's in PySCF."], "lines": [{"line": "S 2p", "atom": "S1", "which": "the defect's own S", "neighbours_in_r²SCAN": "3 Al at 2.20 to 2.24 Å and 1 Si at 2.50 Å", "Bader_charge_in_r²SCAN_e": -1.63, "against": "the line of S_N(+1) in the same crystal", "shift_eV": {"r²SCAN": -0.94, "HSE06": -0.94, "PBEsol": -0.9}, "agreement_between_methods": "The three methods agree on the sign. They span 0.04 eV, or 4% of their mean size.", "parts_in_r²SCAN_eV": {"initial_state": -0.8, "screening": -0.14}, "alignment_and_images_included_in_r²SCAN_eV": -0.39, "reference_sites_in_r²SCAN": [{"neighbours": "4 Al at 2.21 to 2.26 Å", "Bader_charge_e": -1.68}]}, {"line": "Si 2p", "atom": "Si2", "which": "the defect's own Si", "neighbours_in_r²SCAN": "3 N at 1.81 to 1.82 Å, 2 Al at 2.41 to 2.42 Å and 1 S at 2.50 Å", "Bader_charge_in_r²SCAN_e": 1.6, "against": "the line of Si_Al(+1) in the same crystal", "shift_eV": {"r²SCAN": -2.44, "HSE06": -2.4, "PBEsol": -2.25}, "agreement_between_methods": "The three methods agree on the sign. They span 0.19 eV, or 8% of their mean size.", "parts_in_r²SCAN_eV": {"initial_state": -2.06, "screening": -0.38}, "alignment_and_images_included_in_r²SCAN_eV": -0.34, "reference_sites_in_r²SCAN": [{"neighbours": "4 N at 1.78 Å", "Bader_charge_e": 3.02}]}, {"line": "Al 2p", "atom": "Al8", "which": "the Al whose bonds the defect changes most, or one of several such, which is on or near a site of its own, 2.2 Å from the nearest part of the defect", "neighbours_in_r²SCAN": "3 N at 1.85 to 1.86 Å and 1 S at 2.24 Å", "Bader_charge_in_r²SCAN_e": 2.38, "against": "the line of Al in the perfect crystal", "shift_eV": {"r²SCAN": 0.2, "HSE06": 0.21, "PBEsol": 0.17}, "agreement_between_methods": "The three methods agree on the sign. They span 0.04 eV, or 21% of their mean size.", "parts_in_r²SCAN_eV": {"initial_state": 0.3, "screening": -0.1}, "alignment_and_images_included_in_r²SCAN_eV": 0.09, "reference_sites_in_r²SCAN": [{"neighbours": "4 N at 1.89 to 1.90 Å", "Bader_charge_e": 2.4}]}], "structure_in_r²SCAN": {"shape": "One S lies on a 4-fold site of N, with 3 Al at 2.20 to 2.24 Å and 1 Si at 2.50 Å. One Si lies 0.76 Å from a 4-fold site of Al, with 3 N at 1.81 to 1.82 Å, 2 Al at 2.41 to 2.42 Å and 1 S at 2.50 Å. Those two atoms are 2.50 Å apart.", "largest_force_eV_per_Å": 0.02, "triplet_above_the_closed_shell_at_this_structure_and_k_point_eV": 2.48, "nearest_and_most_shifted_atoms": {"columns": "atom, x, y and z (Å from the defect's middle), Bader charge (e), and initial-state shift (eV; Al 2p, N 1s, S 2p and Si 2p) from its own site in the perfect crystal, or for one of the defect's own atoms from its reference", "rows": ["S1 -1.027 -0.588 -0.394 -1.63 -0.80", "Si2 1.027 0.589 0.394 +1.60 -2.06", "N3 0.341 2.021 -0.472 -2.37 +0.09", "N4 1.916 -0.727 -0.479 -2.37 +0.07", "N5 0.418 0.241 2.075 -2.38 +0.45", "Al6 -1.154 -2.692 0.246 +2.38 +0.27", "Al7 -2.918 0.346 0.251 +2.37 +0.25", "Al8 -1.153 -0.664 -2.626 +2.38 +0.30", "Al9 3.416 0.352 0.230 +2.39 -0.30", "Al10 2.024 2.785 0.229 +2.39 -0.28", "Al11 1.992 -0.665 2.694 +2.40 +0.09", "Al12 0.421 2.057 2.699 +2.40 +0.09", "Al13 -1.163 -0.671 2.624 +2.40 +0.28", "N14 0.420 0.240 -3.005 -2.39 -0.07", "N15 1.972 2.964 2.147 -2.39 -0.24", "N16 3.557 0.220 2.149 -2.39 -0.24", "N17 3.631 2.092 -0.503 -2.40 -0.61", "Al18 5.099 2.949 0.164 +2.40 -0.35"]}, "references": {"S_N(+1)": "One S lies on a 4-fold site of N, with 4 Al at 2.21 to 2.26 Å.", "Si_Al(+1)": "One Si lies on a 4-fold site of Al, with 4 N at 1.78 Å."}, "primitive_cell_Å": ["3.1071 0.0000 0.0000", "-1.5536 2.6908 0.0000", "0.0000 0.0000 4.9789"], "supercell_matrix": [[-4, 0, 0], [1, -2, 2], [2, 5, 0]], "nearest_image_Å": 12.4}, "run_times": ["r²SCAN relaxation in VASP, with core levels and a triplet's single point, 3 runs (160 atoms): 323 to 389 s each on 16 vCPUs (AMD EPYC, Intel Xeon).", "r²SCAN relaxation of the perfect cell in VASP, with core levels (160 atoms): 205 s on 16 vCPUs (AMD EPYC).", "r²SCAN single point in VASP, and its Bader charges in critic2, 4 runs (160 atoms): 145 to 245 s each on 16 vCPUs (AMD EPYC, Intel Xeon).", "r²SCAN single points without a core hole and with each, in VASP, from a semilocal warm-up, 5 runs (160 atoms): 252 to 745 s each on 16 vCPUs (AMD EPYC, Intel Xeon).", "HSE06 single point without a core hole, in VASP, from a semilocal warm-up, 4 runs (160 atoms): 424 to 627 s each on 16 vCPUs (AMD EPYC, Intel Xeon).", "HSE06 single point with a core hole, in VASP, from a semilocal warm-up, 7 runs (160 atoms): 383 to 1,028 s each on 16 vCPUs (AMD EPYC).", "PBEsol single points without a core hole and with each, in VASP, from a semilocal warm-up, 5 runs (160 atoms): 89 to 302 s each on 16 vCPUs (AMD EPYC, Intel Xeon).", "PBEsol single point without a core hole, in VASP, from a semilocal warm-up (160 atoms): 59 s on 16 vCPUs (Intel Xeon)."]}